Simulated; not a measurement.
{"formula": "YZr2Co3", "space_group": "P4/mmm", "property": "relaxed structure and formation energy", "method": {"name": "r²SCAN", "program": "dft", "known_error": "On magnetic metals in our tests, it missed measured formation enthalpies by 0.08 eV per atom and volumes by 2% on average. Its competing phases and elements may have used any of our builds. Put on one zero, their energies agreed within 0.13 meV per atom in nine of ten, but about one magnetic run in fifty ended in another state."}, "notes": ["A learned potential took the relaxation's first steps, and DFT finished it. No distortion of lower symmetry was looked for, except any that an order of spins or orbitals brings, so the crystal may be unstable against one.", "The hull is built from a list of measured and predicted phases of these elements, in the same method. Most of those were relaxed by a learned potential and then loosely by DFT, which in a few left the potential's cell as it was.", "In our tests the cohesive energies of 22 transition metals missed by 0.4 eV per atom on average, and a compound carries its elements' errors in proportion.", "The states at the Fermi level are averaged over about 0.1 eV.", "A label such as Co1 counts that element's sites, in the structure's order.", "The formation energy is relative to hcp Y (ferromagnetic in r²SCAN, unlike the real metal; the moments lower that metal by about 40 meV per Y atom), ω-Zr (lower in r²SCAN than its usual form) and ferromagnetic fcc Co (lower in r²SCAN than its usual form).", "Our list of phases has no other structure of this formula, so none was compared.", "r²SCAN puts the magnetic metals Cr, Fe and Co too low in energy beside many of their compounds, so one that has been made can seem unstable, most of all where that element is among its competing phases. In our tests, the formation energies of CoSb, Co₂P, Zr₂Co, HfCo₂, FeGe, FeSi and Cr₃Si lay about 0.1 to 0.2 eV per atom above measured ones, but those of Pt's alloys with Cr or Fe (CrPt₃, FePt, FePt₃ and Fe₃Pt) lay about as far below.", "r²SCAN can give a metal moments that are too large, or that the real one lacks, and can choose the wrong order."], "structure": {"cell": {"a": 3.254, "c": 9.873}, "sites": [["Y", "1a", 0, 0, 0], ["Zr", "2g", 0, 0, 0.3372], ["Co", "1d", 0.5, 0.5, 0.5], ["Co", "2h", 0.5, 0.5, 0.192]], "relaxed_in": "r²SCAN", "before_relaxation": {"source": "a calculated one from the Alexandria database", "space_group": "P4/mmm", "cell": {"a": 3.217, "c": 9.889}, "sites": [["Y", "1a", 0, 0, 0], ["Zr", "2g", 0, 0, 0.3378], ["Co", "1d", 0.5, 0.5, 0.5], ["Co", "2h", 0.5, 0.5, 0.1959]]}}, "values": {"formation_energy_eV_per_atom": -0.262, "energy_above_hull_meV_per_atom": 0, "cohesive_energy_eV_per_atom": 5.21, "band_gap_eV": 0.0, "states_at_fermi_level_per_eV_per_atom": 0.38, "unenhanced_sommerfeld_coefficient_mJ_per_K2_per_mol_of_atoms": 0.89, "density_g_per_cm3": 7.12, "volume_Å3_per_atom": 17.42, "magnetic_order": "ferromagnetic", "kind_of_order_is_decided_in_this_method": true, "net_moment_μB_per_formula_unit": 2.35, "dimensions_of_bonding": 3, "is_polar": false, "nearest_neighbours_Å": {"Zr–Co": 2.71, "Y–Co": 2.98}, "neighbours": {"Y": "8 Co at 2.98 Å, 4 Y at 3.25 Å and 2 Zr at 3.33 Å", "Zr": "8 Co (4 at 2.71 and 4 at 2.81 Å), 5 Zr (1 at 3.21 and 4 at 3.25 Å) and 1 Y at 3.33 Å", "Co1": "8 Zr at 2.81 Å and 6 Co (2 at 3.04 and 4 at 3.25 Å)", "Co2": "4 Zr at 2.71 Å, 4 Y at 2.98 Å and 5 Co (1 at 3.04 and 4 at 3.25 Å)"}, "lowest_mixture_of_other_formulas": [{"formula": "ZrCo", "space_group": "Pm-3m", "share_of_atoms": 0.667, "formation_energy_eV_per_atom": -0.318, "structure_is_from": "the Materials Project"}, {"formula": "YCo", "space_group": "R-3m", "share_of_atoms": 0.333, "formation_energy_eV_per_atom": -0.116, "structure_is_from": "the Materials Project"}], "energy_above_that_mixture_meV_per_atom": -12}, "run_times": {"relaxation_and_ground_state": ["The learned potential PET-OMat, first guess at the structure, which DFT may not use (6 atoms): 9 s on 4 vCPUs (AMD EPYC).", "r²SCAN single point, 15 runs: from 7 s (6 atoms, 100 k-points, spin-polarised) to 29 s (12 atoms, 200 k-points, spin-polarised, light settings) on 4 vCPUs (AMD EPYC), summing to 4.2 min.", "r²SCAN single point, 6 runs (spin-polarised): from 11 s (12 atoms, 200 k-points, light settings) to 25 s (24 atoms, 144 k-points, light settings) on 16 vCPUs, summing to 95 s.", "r²SCAN relaxation, 5 runs (spin-polarised): from 11 s (6 atoms, 384 k-points, 6 steps) to 23 s (12 atoms, 243 k-points, 5 steps) on 16 vCPUs (AMD EPYC), summing to 78 s.", "r²SCAN single point with band energies (6 atoms, 968 k-points, bands at 205 k-points, spin-polarised): 11 s on 16 vCPUs (AMD EPYC).", "Together these used 66 vCPU-minutes."]}}